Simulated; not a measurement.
{"formula": "SnNb2O6", "space_group": "C2/c", "property": "infrared spectrum", "method": {"name": "r²SCAN, from the harmonic vibrations at Γ and the Born charges", "program": "dft", "known_error": "In our tests of r²SCAN on 200 measured infrared and Raman lines of 41 crystals, half of the frequencies were within 1.6% and nine in ten within 7%, soft ones worst, but no intensity was compared with a measurement."}, "notes": ["By symmetry, the optical modes are 13Ag + 14Bg, seen in Raman spectra alone; and 12Au + 12Bu, seen in infrared spectra alone.", "The lines are at their harmonic, transverse frequencies. Stability away from Γ wasn't calculated. Only some are described one by one, mostly the strongest. Intensities are areas, averaged over directions and for a mole of the formula as it's written. A relative one has the largest as 100, and is null where symmetry forbids the line. Brackets give the direction of the field that is absorbed. Only the main shares of the kinetic energy are given. A line with no motion named may still stretch bonds.", "The values leave out spin–orbit coupling.", "The remaining notes are on the crystal's structure and ground state.", "The gap in r²SCAN is typically 20 to 30% too narrow, by our tests."], "structure": {"cell": {"a": 17.168, "b": 4.892, "c": 5.586, "beta": 91.39}, "sites": [["Sn", "4e", 0, 0.2273, 0.25], ["Nb", "8f", 0.1699, 0.2407, 0.6749], ["O", "8f", 0.0729, 0.0804, 0.5929], ["O", "8f", 0.1435, 0.4602, 0.9269], ["O", "8f", 0.2191, 0.0609, 0.3508]], "relaxed_in": "r²SCAN", "starting_structure": "a measured one from the Crystallography Open Database"}, "values": {"infrared_active_lines": 24, "strongest_line_cm-1": 499, "its_intensity_km_per_mol": 3413, "total_intensity_km_per_mol": 17807, "highest_polar_longitudinal_frequency_cm-1": 902, "lines": [{"frequency_cm-1": 49, "symmetry": "Bu (⊥ b)", "relative_intensity": 30, "raman_active": false, "kinetic_energy": "Sn 64%, O 27%"}, {"frequency_cm-1": 88, "symmetry": "Bu (⊥ b)", "relative_intensity": 27, "raman_active": false, "kinetic_energy": "Sn 49%, O 32%, Nb 19%"}, {"frequency_cm-1": 199, "symmetry": "Au (∥ b)", "relative_intensity": 66, "raman_active": false, "kinetic_energy": "O 75%, Nb 25%"}, {"frequency_cm-1": 259, "symmetry": "Bu (⊥ b)", "relative_intensity": 61, "raman_active": false, "kinetic_energy": "O 60%, Nb 33%"}, {"frequency_cm-1": 437, "symmetry": "Au (∥ b)", "relative_intensity": 27, "raman_active": false, "kinetic_energy": "O 97%", "motion": "stretches Nb–O"}, {"frequency_cm-1": 461, "symmetry": "Au (∥ b)", "relative_intensity": 40, "raman_active": false, "kinetic_energy": "O 97%", "motion": "stretches Nb–O"}, {"frequency_cm-1": 499, "symmetry": "Bu (⊥ b)", "relative_intensity": 100, "raman_active": false, "kinetic_energy": "O 86%", "motion": "stretches Nb–O"}, {"frequency_cm-1": 611, "symmetry": "Au (∥ b)", "relative_intensity": 20, "raman_active": false, "kinetic_energy": "O 83%, Nb 17%", "motion": "stretches Nb–O"}, {"frequency_cm-1": 674, "symmetry": "Bu (⊥ b)", "relative_intensity": 60, "raman_active": false, "kinetic_energy": "O 90%", "motion": "stretches Nb–O"}, {"frequency_cm-1": 894, "symmetry": "Bg", "relative_intensity": null, "raman_active": true, "kinetic_energy": "O 98%", "motion": "stretches Nb–O"}], "all_absorbing_lines_cm-1": [49, 88, 119, 175, 191, 199, 214, 259, 270, 272, 300, 313, 314, 346, 398, 437, 439, 444, 461, 499, 611, 674, 722, 861], "their_relative_intensities": [30, 27, 0, 0, 1, 66, 14, 61, 20, 10, 0, 0, 2, 17, 0, 27, 15, 1, 40, 100, 20, 60, 2, 10]}, "ground_state": {"method": "r²SCAN", "program": "dft", "energy_above_hull_meV_per_atom": 0, "magnetic_order": "none"}, "notes_on_the_results": {"notes": ["The Born charges, as means over directions and each element's atoms, are 3.53 for Sn, 7.33 for Nb and −3.03 for O."]}, "run_times": {"this_property": ["r²SCAN DFPT Γ-point phonons, permittivity and Born charges with their ground state (18 atoms, 72 k-points, 576-point k-mesh for the field's response in a reduced basis): 12 min on 16 vCPUs (AMD EPYC).", "r²SCAN DFPT Γ-point phonons with their ground state (18 atoms, 270 k-points): 54 min on 16 vCPUs (AMD EPYC).", "Together these used 18 vCPU-hours."]}}